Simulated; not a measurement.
{"formula": "MgZn2As2", "space_group": "P-3m1", "property": "Seebeck coefficient against doping and temperature", "of": {"carriers": "holes"}, "method": {"name": "Boltzmann equation at a constant relaxation time, on HSE06's bands with spin–orbit coupling, as our own script fitted them to its levels and r²SCAN's", "program": "The DFT code and BoltzTraP2 26.3.1", "known_error": "In our tests on 16 doped crystals with gaps under 1 eV in r²SCAN, it missed 66 measured coefficients by 20 μV/K in the median, and nine in ten by under 70."}, "notes": ["BoltzTraP2 interpolated the bands from 503 k-points that symmetry leaves distinct, and misses further points near the edges by about 1 meV.", "The undoped values hang on the gap, and the coefficient above all on the assumption that electrons and holes have the same relaxation time. At 300 K they hold only for a perfect crystal, since a real one's defects can outnumber so few carriers. At 300 K the coefficient can be tens of μV/K off, since the sums count no state over 18 kT from the Fermi level.", "Each mass is that of one parabolic band with as many holes and the same conductivity or Seebeck coefficient. Those are of the holes alone, and count the undoped crystal's own among them.", "The values without an axis are for grains of all orientations side by side.", "While one sign of carrier conducts, the coefficient depends on how the relaxation time changes with energy, and not on its length. The second set of values has scattering in proportion to the density of states, which in doped crystals missed measurements by more, nearly always falling short, and sometimes had the wrong sign.", "Doping only moves the Fermi level in the static crystal's bands, which is crude at 10²¹ per cm³. Phonon drag and polarons are left out, and whether the crystal can be so doped or so heated isn't calculated."], "caution": "Some of these results are doubtful; see the notes after them.", "values": {"net_doping_per_cm3": [1e+18, 1e+19, 1e+20, 1e+21], "seebeck_coefficient_microvolt_per_K": {"300 K": [476, 284, 114, 40], "600 K": [458, 374, 189, 75], "900 K": [-192, 304, 246, 106]}, "seebeck_coefficient_with_scattering_by_density_of_states_microvolt_per_K": {"300 K": [390, 212, 80, 19], "600 K": [360, 311, 137, 39], "900 K": [-255, 199, 180, 60]}, "seebeck_coefficient_by_axis_microvolt_per_K": {"a": {"300 K": [469, 279, 115, 40], "600 K": [464, 375, 191, 76], "900 K": [-185, 309, 247, 107]}, "c": {"300 K": [493, 295, 111, 40], "600 K": [446, 374, 187, 74], "900 K": [-206, 293, 243, 104]}}, "conductivity_over_relaxation_time_1e18_per_ohm_m_s": {"300 K": [0.042, 0.42, 4.2, 37], "600 K": [0.046, 0.41, 4.1, 38], "900 K": [0.33, 0.47, 4.0, 38]}, "conductivity_over_relaxation_time_by_axis_1e18_per_ohm_m_s": {"a": {"300 K": [0.044, 0.44, 4.3, 39], "600 K": [0.047, 0.42, 4.2, 39], "900 K": [0.33, 0.48, 4.1, 40]}, "c": {"300 K": [0.038, 0.39, 4.1, 35], "600 K": [0.044, 0.39, 3.9, 35], "900 K": [0.33, 0.45, 3.7, 35]}}, "undoped_seebeck_coefficient_microvolt_per_K": {"300 K": -651, "600 K": -372, "900 K": -275}, "undoped_seebeck_coefficient_with_scattering_by_density_of_states_microvolt_per_K": {"300 K": -703, "600 K": -421, "900 K": -307}, "undoped_seebeck_coefficient_by_axis_microvolt_per_K": {"a": {"300 K": -609, "600 K": -359, "900 K": -271}, "c": {"300 K": -729, "600 K": -398, "900 K": -284}}, "undoped_conductivity_over_relaxation_time_1e18_per_ohm_m_s": {"300 K": 3.4e-05, "600 K": 0.03, "900 K": 0.37}, "undoped_conductivity_over_relaxation_time_by_axis_1e18_per_ohm_m_s": {"a": {"300 K": 3.3e-05, "600 K": 0.029, "900 K": 0.36}, "c": {"300 K": 3.6e-05, "600 K": 0.031, "900 K": 0.37}}, "undoped_carriers_of_each_sign_per_cm3": {"300 K": 180000000000000.0, "600 K": 1.6e+17, "900 K": 2.1e+18}, "fermi_level_below_the_valence_band_top_eV": {"300 K": [-0.07, 0.0, 0.09, 0.36], "600 K": [-0.2, -0.08, 0.06, 0.35], "900 K": [-0.28, -0.18, 0.02, 0.34]}, "conductivity_mass_in_electron_masses": {"300 K": [0.67, 0.67, 0.67, 0.75], "600 K": [0.68, 0.68, 0.69, 0.74], "900 K": [0.7, 0.7, 0.71, 0.74]}, "seebeck_mass_in_electron_masses": {"300 K": [0.88, 0.9, 0.91, 1.3], "600 K": [0.92, 0.93, 0.94, 1.3], "900 K": [1.0, 1.0, 1.0, 1.3]}, "highest_power_factor_over_relaxation_time_1e10_W_per_m_K2_s": {"300 K": 6.0, "600 K": 22, "900 K": 43}, "doping_at_that_power_factor_per_cm3": {"300 K": 1e+21, "600 K": 1e+21, "900 K": 1e+21}, "seebeck_coefficient_at_that_power_factor_microvolt_per_K": {"300 K": 40, "600 K": 75, "900 K": 106}, "with_a_coefficient_of_at_least_100_microvolt_per_K": {"highest_power_factor_over_relaxation_time_1e10_W_per_m_K2_s": {"300 K": 5.5, "600 K": 18}, "doping_at_that_power_factor_per_cm3": {"300 K": 7e+19, "600 K": 5e+20}, "seebeck_coefficient_at_that_power_factor_microvolt_per_K": {"300 K": 134, "600 K": 100}}, "gap_of_these_bands_eV": 0.58}, "structure": {"cell": {"a": 4.05, "c": 6.688}, "sites": [["Mg", "1a", 0, 0, 0], ["Zn", "2d", "1/3", "2/3", 0.3732], ["As", "2d", "1/3", "2/3", 0.7605]], "relaxed_in": "r²SCAN", "starting_structure": "a calculated one, made by putting other elements into a structure from the Materials Project or the Crystallography Open Database and relaxing it with the learned potential PET-OMat"}, "ground_state": {"method": "r²SCAN", "program": "dft", "energy_above_hull_meV_per_atom": 0, "magnetic_order": "none"}, "notes_on_the_results": {"notes": ["The bands are r²SCAN's, corrected by a fit to HSE06's own levels at 51 k-points. Near the edges the fit misses a point that is left out of it by about 6 meV, on average.", "The bands have a gap of 0.58 eV, against a gap of 0.40 eV in r²SCAN with spin–orbit coupling.", "Within 0.3 eV of their top, the valence bands have maxima at Γ (one valley) and at Γ (one valley, 0.03 eV lower).", "The undoped crystal's own electrons and holes change the coefficient by 10 μV/K or more up to 10¹⁸ per cm³ at 600 K and up to 10¹⁹ at 900 K, and the second set's often at heavier doping and lower temperature too. Those values, of which some even have their sign reversed, hang on the gap, and on giving electrons and holes the same relaxation time.", "The highest power factor is sought among the dopings of 10¹⁷ to 10²¹ per cm³ that give the coefficient the carriers' own sign, and leave the Fermi level within 0.5 eV of the gap. At 300, 600 and 900 K it is still rising at one of those limits. At 300 and 600 K its coefficient is under 100 μV/K in size, so the carriers' own conduction of heat would leave a poor thermoelectric.", "The remaining notes are on the crystal's structure and ground state.", "In r²SCAN, a gap as narrow as this crystal's is often half the real one, or less."]}, "run_times": {"this_property": ["r²SCAN+SOC single point with band energies, 4 runs (5 atoms, 240 k-points): from 7 s (bands at 54 k-points) to 33 s (bands at 187 k-points) on 16 vCPUs (Intel Xeon), summing to 75 s.", "r²SCAN+SOC single point with band energies, 3 runs (5 atoms, 240 k-points): from 14 s (bands at 6 k-points) to 20 s (bands at 12 k-points) on 4 vCPUs (Intel Xeon), summing to 52 s.", "Gaussian-process model of a hybrid's correction to the bands, 3 runs: 1 s each on 4 vCPUs (AMD EPYC), summing to 3 s.", "HSE06+SOC single point with band energies, 2 runs (5 atoms, 75 k-points, light settings): 35 s (bands at 17 k-points) and 84 s (bands at 22 k-points) on 16 vCPUs.", "BoltzTraP2, band interpolation and Boltzmann transport (5 atoms, 6 bands, 503 irreducible k-points): 25 s on 4 vCPUs (AMD EPYC).", "BoltzTraP2, band interpolation and search for valleys (5 atoms, 6 bands, 503 irreducible k-points): 23 s on 4 vCPUs (AMD EPYC).", "Together these used 59 vCPU-minutes."]}}